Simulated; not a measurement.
{"formula": "C15H12Br2N2O3", "space_group": "Cc", "property": "point defect", "of": {"defect": "Cl on O's site", "site": ["O", "4a", 0.2174, 0.0884, 0.7067]}, "method": {"name": "r²SCAN+rVV10 supercell at one k-point, searched from several starting structures in PBEsol, relaxed in VASP, given its energies by single points in our DFT code, corrected for its size, and set against HSE06's band edges", "program": "VASP 6.6.1 for the supercells' structures, with our DFT code for their energies, our DFT code for the band edges and the permittivity, and pydefect 0.10.1 for the correction", "known_error": "Twenty donors' levels were 0.15 eV from measured ones on average, but the seven deeper than 0.1 eV were 0.4 off and the worst 1.4; formation energies were 0.5 eV off for Schottky and Frenkel pairs, nearly all in halides, and a like calculation of neutral oxygen vacancies was 0.8 eV off. All those tests but the oxygen vacancies' had VASP's energies for the supercells, and not our DFT code's. The cells weren't relaxed again in our DFT code, which would usually change the energies only slightly. A capture's relaxation and emission peak are more sensitive to that."}, "notes": ["The remaining notes are on the crystal's structure and ground state.", "In a crystal of molecules, the gap in r²SCAN+rVV10 was typically 35 to 45% narrower than by G₀W₀ in our tests."], "caution": "Some of these results are doubtful; see the notes after them.", "structure": {"cell": {"a": 10.434, "b": 12.882, "c": 10.793, "beta": 94.83}, "sites": [["C", "4a", 0, 0.0243, 0], ["C", "4a", 0.0058, 0.1066, 0.0832], ["C", "4a", 0.0199, 0.2746, 0.2472], ["C", "4a", 0.1499, 0.3526, 0.8026], ["C", "4a", 0.159, 0.2643, 0.7308], ["C", "4a", 0.1933, 0.3483, 0.928], ["C", "4a", 0.2112, 0.1715, 0.7798], ["C", "4a", 0.2455, 0.2587, 0.981], ["C", "4a", 0.2547, 0.1694, 0.9079], ["C", "4a", 0.3034, 0.0744, 0.9658], ["C", "4a", 0.3543, 0.1817, 0.3686], ["C", "4a", 0.3984, 0.3662, 0.3418], ["C", "4a", 0.4019, 0.2815, 0.4232], ["C", "4a", 0.4452, 0.4626, 0.3792], ["C", "4a", 0.4552, 0.297, 0.5466], ["H", "4a", 0.0137, 0.3508, 0.2901], ["H", "4a", 0.0397, 0.0499, 0.531], ["H", "4a", 0.0529, 0.0959, 0.1754], ["H", "4a", 0.1205, 0.2526, 0.2431], ["H", "4a", 0.1064, 0.4226, 0.7625], ["H", "4a", 0.2531, 0.0299, 0.7626], ["H", "4a", 0.2774, 0.2542, 0.079], ["H", "4a", 0.3309, 0.0746, 0.0657], ["H", "4a", 0.3582, 0.3538, 0.2472], ["H", "4a", 0.3728, 0.1059, 0.5396], ["H", "4a", 0.4383, 0.4732, 0.8143], ["H", "4a", 0.4701, 0.2827, 0.8007], ["O", "4a", 0.2174, 0.0884, 0.7067], ["O", "4a", 0.3208, 0.1724, 0.2569], ["O", "4a", 0.4569, 0.2148, 0.6253], ["N", "4a", 0.3088, 0.0072, 0.397], ["N", "4a", 0.349, 0.0981, 0.4467], ["Br", "4a", 0.0904, 0.2657, 0.5631], ["Br", "4a", 0.1716, 0.4679, 0.027]], "relaxed_in": "r²SCAN+rVV10", "starting_structure": "a measured one from the Crystallography Open Database"}, "values": {"host_band_gap_eV": 3.19, "stable_charges": [1, 0, -1], "transition_levels": [{"charges": "+1/0", "above_valence_band_eV": 1.72, "below_conduction_band_eV": 1.47}, {"charges": "0/-1", "above_valence_band_eV": 3.14, "below_conduction_band_eV": 0.04}], "formation_energy_with_fermi_level_at_valence_band_top_eV": {"+1": 0.04, "0": 1.75, "-1": 4.89}, "formation_energy_with_fermi_level_in_mid_gap_eV": 1.63, "growth_for_these_energies": {"chemical_potentials_from_elements_at_0_K_eV": {"Cl": -1.26, "O": -2.08}, "in_equilibrium_with": ["the phases into which the crystal would decompose, in its place", "elemental C", "solid CO₂ from the Materials Project", "solid H₂O from the Materials Project", "solid NH₄Br from the Materials Project", "solid (H₃O)Cl·3H₂O (structure by analogy)"]}, "unpaired_electrons": {"+1": 0, "0": 1, "-1": 0}, "capture_of_a_carrier": {"charge_before": 0, "captures": "hole", "zero_phonon_line_eV": 1.72, "relaxation_energy_eV": 0.33, "mean_phonon_energy_meV": 151, "huang_rhys_factor": null, "classical_barrier_to_nonradiative_capture_eV": null, "emission_peak_if_radiative_eV": 1.39, "emission_width_at_300_K_eV": 0.53}}, "ground_state": {"method": "r²SCAN+rVV10", "program": "our DFT code", "energy_above_hull_meV_per_atom": 325, "magnetic_order": "none"}, "notes_on_the_results": {"notes": ["Charges from +1 to −1 were calculated, in a supercell of 136 atoms whose images lie 10.4 Å apart. There, at one mean-value k-point, away from Γ, VASP relaxed twelve defect structures with PBEsol, and then, with r²SCAN+rVV10, the best at each charge that the defect held. A relaxation stops, often at its first step in the second functional, once it is predicted to gain under 4 meV more in the first or 8 meV in the second, and that gain is counted. One that runs out of steps may have up to 50 meV left. The size correction (after Kumagai and Oba) uses a static permittivity of 3.3 to 4.9 by axis. Of three sites it is on the one that is lowest at a charge of +1, by 0.36 and 1.61 eV in PBEsol. Its other charges were started only there, and on another site its levels may differ.", "Aligned by the mean electrostatic potential, HSE06's valence-band top lies 0.37 eV below r²SCAN+rVV10's, and its conduction-band bottom 0.36 eV above r²SCAN+rVV10's, whose gap is 2.45 eV with the supercell's settings. Unless it is said below, a deep level stays put while those edges move, so its depth changes by that edge's shift.", "The formation energies and levels are from single points in our DFT code with r²SCAN+rVV10, at the same k-point, on the structures that VASP relaxed: the perfect cell's and the defect's at charges of +1, 0 and −1. The elements' energies are our DFT code's too, as the chemical potentials are. The structures, the spins, the orbitals that decide which states count and the relaxation that follows a capture are VASP's. So are r²SCAN's own gap and band edges above, and the energy by which the perfect crystal traps a carrier, which therefore compares only roughly with the energies here.", "At a charge of +1, it has 1 C at 1.71 Å and 1 H at 2.08 Å, where O had 1 H at 1.02 Å and 1 C at 1.33 Å, and lies 0.3 Å off the site, and one H atom has moved 1.0 Å away from the defect's site. At a charge of 0, with one unpaired electron and 64% of the atoms' spin on four C and one N, it has 1 C at 1.72 Å, where O had 1 H at 1.02 Å and 1 C at 1.33 Å (of which 1 H is now 2.14 Å away), and lies 0.4 Å off the site, and one H atom has moved 0.9 Å away from the defect's site. At a charge of −1, it has 1 C at 1.73 Å, where O had 1 H at 1.02 Å and 1 C at 1.33 Å (of which 1 H is now 2.17 Å away), and lies 0.4 Å off the site, and one H atom has moved 1.0 Å away from the defect's site.", "By these energies the crystal can't form from Br₂, H₂, N₂ and O₂ at 1000 K and 1 bar (−1.08 eV for Br, −0.71 eV for H, −1.03 eV for N and −1.10 eV for O), so, of the growths that its competing phases allow, the one that needs the least of those gases is taken, whether or not it is the best. These energies put the crystal 325 meV per atom above its competing phases of other formulas, so it is taken as level with them, which narrows the chemical potentials' range or fixes them.", "At a charge of 0 the defect can capture a hole from the valence-band top, which frees 1.72 eV. The atoms then move, by 3.6 amu^½ Å in mass-weighted distance, and give 0.33 eV to phonons, so the emission peaks at 1.39 eV. Of that relaxation, 0.09 eV is the correction for the cell's size, mostly for the ions' polarisation beyond it. The motion and its forces are only those within the cell. By the forces that set off that motion, the phonons' mean energy is 151 meV. That makes the band 0.52 eV wide at half its height in the cold, and 0.53 eV at 300 K. The classical barrier to capture and the Huang–Rhys factor are too sensitive to the small forces that were left on the initial structure to be given. Any error in HSE06's gap passes into these energies. Stiff modes rule the phonons' mean energy, and far softer ones the atoms' motion, so a Huang–Rhys factor made from that energy couldn't be trusted. The hole is taken from its band's edge, though by this method it first traps itself in this crystal, by perhaps 0.18 eV, which would lower the zero-phonon line by as much. In our tests in GaN, this method's emission peaks were 0.15 to 0.9 eV too low.", "No growth is in equilibrium with so unstable a crystal. Its own atoms' chemical potentials are on average 0.32 eV higher than those that are used, and one element's may be many times that, which would shift the formation energies, but not the levels. The supercell's shape and volume were held, and the strain around this Cl reaches its images, so the formation energies may be too high or too low.", "The level (0/−1) lies inside r²SCAN's own conduction band, and would leave the gap if it moved with that edge to HSE06's. The level (0/−1) lies so near the conduction-band bottom that the charge −1 may not be stable. Only the nearest neighbours are listed, so longer bonds may be left out. HSE06 often makes so wide a gap too narrow, by a few tenths of an eV or, in the widest, by over 2 eV, so levels may lie further from one edge or both than is given, and one just inside the true gap may be missed. The edges' error also passes into the formation energies of charged states, and of those with a shallow or localised carrier.", "The remaining notes are on the crystal's structure and ground state.", "Its volume ends 6% smaller than in the measured structure from which it began. The calculation leaves out thermal and zero-point expansion."]}, "run_times": {"this_property": ["Our DFT code, r²SCAN single point, 2 runs (68 atoms): 25 s (18 k-points) and 53 s (63 k-points) on 16 vCPUs (Intel Xeon).", "Our DFT code, r²SCAN single point with band energies, 3 runs (68 atoms): from 22 s (18 k-points, bands at 12 k-points) to 48 s (18 k-points, bands at 52 k-points) on 16 vCPUs (Intel Xeon), summing to 98 s.", "Our DFT code, HSE06 single point with band energies (68 atoms, 18 k-points, bands at 1 k-point): 4.3 min on 32 vCPUs (Intel Xeon).", "Our DFT code, r²SCAN DFPT Γ-point phonons, permittivity and Born charges with their ground state (68 atoms, 30 k-points, further k-points of its own for the field's response): 17 min on 16 vCPUs (Intel Xeon).", "pydefect, finite-size charge corrections, 13 runs: 2 to 4 s each on 4 vCPUs (AMD EPYC), summing to 38 s.", "Our DFT code, r²SCAN+rVV10 single point, 4 runs (136 atoms, 1 k-point): from 25 s (charged cell) to 7.2 min (spin-polarised) on 4 vCPUs (Intel Xeon), summing to 11 min.", "Our DFT code, r²SCAN+rVV10 single point with band energies (68 atoms, 30 k-points, bands at 4 k-points): 80 s on 4 vCPUs (Intel Xeon).", "Its runs, timed or not, include those on the perfect crystal, and any on an element, but not those behind its hull of competing phases."]}}